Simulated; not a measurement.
{"formula": "Sc4Se3S2", "space_group": "C2/m", "property": "optical response and colour of a metal", "method": {"name": "r²SCAN", "program": "dft", "known_error": "In our tests on 21 metals, its reflectance near 633 nm missed the measured one by 4 percentage points in the median, but by 19 to 28 in copper, TiN and AuAl₂, and in an earlier test by 38 in VN."}, "notes": ["The spectrum is that of independent particles, without local fields or spin–orbit coupling. The free electrons' damping isn't calculated, but taken as 0.1 eV. The transitions between bands are smeared by 0.1 eV, and their lifetimes, which would smooth peaks and dips, are left out.", "A reflectance is a flat surface's at normal incidence, and the colour is that of its mirror reflection in daylight. They and ε are means over polarisations. The film is free-standing and has that mean ε, and the sunlight is AM1.5G. The sphere is far smaller than the wavelength, and a value for a range is a mean over photon energy. The dip is the lowest clear local minimum from 390 to 750 nm, and its place is only rough.", "The lowest plasmon is taken as the first energy at which ε₁ rises through zero with an ε₂ under 2, or under 5 if that zero is sharp. The strongest peak of energy loss can lie far higher."], "values": {"unscreened_plasma_energy_of_free_electrons_eV": 3.17, "least_unscreened_plasma_energy_over_polarisations_eV": 2.84, "polarisation_of_plasmon_and_onset": "in the direction in which the crystal conducts best", "lowest_plasmon_eV": 1.56, "interband_onset_eV": null, "width_of_clear_window_above_plasmon_eV": 0.0, "reflectance_percent": {"450 nm": 24, "550 nm": 14, "633 nm": 10, "650 nm": 9}, "permittivity_at_633_nm": {"ε1": 2.9, "ε2": 1.5}, "dip_in_reflectance": {"wavelength_nm": 700, "reflectance_percent": 8}, "interband_ε2": {"0.5 eV": 18, "0.75 eV": 11, "1 eV": 5.4, "1.25 eV": 2.7, "1.5 eV": 1.8, "2 eV": 1.3, "3 eV": 3.9, "5 eV": 7.8}, "colour_CIELAB": {"L*": 44, "a*": 0, "b*": -20, "C*": 20}, "sunlight_absorbed_by_an_opaque_piece_percent": 64, "daylight_through_a_10_nm_film_percent": 85, "width_of_hyperbolic_range_eV": 0.0, "absorption_of_a_small_sphere_in_water_um2_per_um3": {"400 to 700 nm": 5.5, "700 to 1350 nm": 24}, "mean_interband_ε2_from_800_to_2500_nm": 6.6}, "structure": {"cell": {"a": 12.704, "b": 3.807, "c": 9.387, "beta": 121.43}, "sites": [["Sc", "4i", 0.2068, 0, 0.3174], ["Sc", "4i", 0.4061, 0, 0.1097], ["Se", "2a", 0, 0, 0], ["Se", "4i", 0.196, 0, 0.7941], ["S", "4i", 0.3929, 0, 0.6085]], "relaxed_in": "r²SCAN", "starting_structure": "a calculated one from the Alexandria database"}, "ground_state": {"method": "r²SCAN", "program": "dft", "energy_above_hull_meV_per_atom": 37, "magnetic_order": "none"}, "notes_on_the_results": {"notes": ["The free electrons' plasma energy is 3.17 eV (3.4 at 59° from a, 3.3 along b and 2.8 at 28° from c). The plasmon is given for light polarised in the direction in which the crystal conducts best. With the transitions between bands, the lowest plasmon lies at 1.56 eV, where that polarisation's ε₁ rises through zero and ε₂, with the free electrons' part, is 1.6.", "Up to 8 eV, the mean ε₂ of the transitions between bands has a local peak of 7.8 at 5.0 eV. For light polarised in the direction in which the crystal conducts best, the ε₂ of the transitions between bands is already over 1 at 0.3 eV, the lowest energy that is looked at, so no onset is given. But it falls under 1 higher up. Counting only energies below 5 eV, it stays there longest from 1.81 eV, and that stretch ends at 2.57 eV. It is over 1 at the plasmon, so no clear window, in which it would stay under 1, opens there.", "Between 0.5 and 5 eV, a small sphere of it in water absorbs with its most prominent peak at 1.37 eV, where its cross-section for each volume is 46 μm² per μm³ and ε is −3.5 + 2.4i for the polarisation that absorbs most. The sphere's plasmon needs ε₁ near −3.5 and a small ε₂.", "From 7.79 eV to 8 eV, the highest that is looked at, ε₁ is negative for one polarisation and positive for another, and that is the widest of several such stretches. But to count as hyperbolic it has to be larger in size than ε₂ in both, and no such range is 0.05 eV wide. Within that stretch it comes nearest at 7.87 eV, where ε is −0.33 + 5.5i along b and 0.32 + 5.5i at 23° from a."]}, "run_times": {"this_property": ["r²SCAN single point with independent-particle optics (9 atoms, 300 k-points, 76 empty bands): 35 min on 4 vCPUs (AMD EPYC)."]}}